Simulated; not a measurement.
{"formula": "Sr3P4", "space_group": "Fdd2", "property": "electronic permittivity and Born charges", "method": {"name": "HSE06 perturbation theory, with the ions held, on the structure from r²SCAN+rVV10", "program": "dft", "known_error": "In our tests of HSE06 on 19 crystals without moments, the electronic permittivity was typically 2% from the measured one, and at worst 35% too low."}, "notes": ["Those differ slightly, which adds to the error of any difference between the runs, and can by itself fail a check.", "The indices and the reflectance, at normal incidence, hold well below the gap and above the vibrations, and the polarisability is by Clausius and Mossotti's relation. A single permittivity is a mean over directions, and the single index and the reflectance follow from the mean electronic permittivity. The principal indices are listed lowest first, and the birefringence is their spread.", "Tensors have x along a and y in the plane of a and b, and a Born tensor is that of the atom at its site's listed position, with a row for each direction of the field. An element's sites are numbered in the structure's order.", "The structure's stability wasn't tested in HSE06."], "caution": "Some of these results are doubtful; see the notes after them.", "values": {"electronic_permittivity": 7.81, "refractive_index": 2.8, "principal_refractive_indices": [2.633, 2.749, 2.991], "birefringence": 0.358, "reflectance_below_the_gap": 0.224, "electronic_polarisability_Å3_per_formula_unit": 29.9, "electronic_permittivity_tensor": [[8.95, 0, 0], [0, 7.56, 0], [0, 0, 6.93]], "born_charges_e": [{"site": "Sr1", "mean": 2.23, "tensor": [[1.64, 0.98, 0], [0.36, 2.26, 0], [0, 0, 2.8]]}, {"site": "Sr2", "mean": 2.39, "tensor": [[2.52, -0.18, 0.35], [0.32, 2.51, -0.28], [0.25, -0.36, 2.13]]}, {"site": "P1", "mean": -1.02, "tensor": [[-0.67, -0.81, 0.61], [-0.27, -1.1, -0.71], [0.47, -0.48, -1.27]]}, {"site": "P2", "mean": -2.48, "tensor": [[-2.67, -0.55, 0.81], [-0.31, -2.53, 0.45], [0.15, 0.07, -2.25]]}]}, "structure": {"cell": {"a": 14.26, "b": 17.33, "c": 5.833}, "sites": [["Sr", "8a", 0, 0, 0], ["Sr", "16b", 0.0022, 0.1684, 0.5048], ["P", "16b", 0.0808, 0.4988, 1.002], ["P", "16b", 0.0915, 0.1726, 0.9948]], "relaxed_in": "r²SCAN+rVV10", "starting_structure": "a measured one from the Crystallography Open Database"}, "ground_state": {"method": "r²SCAN+rVV10", "program": "dft", "energy_above_hull_meV_per_atom": 0, "magnetic_order": "none"}, "notes_on_the_results": {"notes": ["The field's k-mesh was a little too coarse. So HSE06's response is corrected by two thirds of the change that r²SCAN shows from that mesh to a converged one, since HSE06's electronic permittivity changed by about that share in our tests. Uncorrected, the mean electronic permittivity is 7.56.", "Where the gap without exact exchange is narrow or closed, as it is here, HSE06's electronic permittivity can be far off.", "The remaining notes are on the crystal's structure and ground state.", "At its size, the gap in r²SCAN+rVV10 is typically 20 to 40% too narrow, by our tests, and can be under half the real one."]}, "run_times": {"this_property": ["HSE06 single point (14 atoms, 24 k-points): 30 s on 16 vCPUs (AMD EPYC).", "HSE06 DFPT permittivity and Born charges with their ground state (14 atoms, 24 k-points): 13 min on 32 vCPUs (AMD EPYC).", "r²SCAN DFPT permittivity and Born charges with their ground state (14 atoms, 24 k-points): 65 s on 16 vCPUs (AMD EPYC).", "r²SCAN DFPT permittivity and Born charges with their ground state (14 atoms, 81 k-points, further k-points of its own for the field's response): 36 s on 16 vCPUs (AMD EPYC).", "Together these used 7.5 vCPU-hours."]}}